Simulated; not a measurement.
{"formula": "SrCa2BN3", "space_group": "P4/mmm", "property": "phonon spectrum", "method": {"name": "harmonic phonons by finite displacements in r²SCAN", "program": "Our DFT code for the forces and phonopy 4.13 for the interpolation, with our own scripts for the force constants and sums", "known_error": "In our tests of r²SCAN, 11 of 136 crystals with a measured structure had an imaginary mode, and in 7 crystals whose lowest mode was at 20i to 73i cm⁻¹, VASP's lay within 9 cm⁻¹ of it."}, "notes": ["The LO–TO splitting is from Born charges and ε∞ found by perturbation theory in our DFT code with r²SCAN.", "The optical frequencies at Γ are without the shift of the longitudinal modes.", "The zone's boundary is listed only where a wave doubles the cell.", "A negative frequency is an imaginary one."], "caution": "Some of these results are doubtful; see the notes after them.", "structure": {"cell": {"a": 3.679, "c": 8.175}, "sites": [["Sr", "1a", 0, 0, 0], ["Ca", "2h", 0.5, 0.5, 0.2771], ["B", "1b", 0, 0, 0.5], ["N", "1c", 0.5, 0.5, 0], ["N", "2g", 0, 0, 0.3351]], "relaxed_in": "r²SCAN", "starting_structure": "a calculated one, made by putting other elements into a structure from the Materials Project or the Crystallography Open Database and relaxing it with the learned potential PET-OMat"}, "values": {"has_imaginary_modes": null, "highest_frequency_cm-1": 1759, "optical_frequencies_at_gamma_cm-1": [103, 103, 140, 140, 180, 180, 187, 194, 194, 261, 274, 274, 303, 482, 601, 601, 1042, 1706], "highest_longitudinal_frequency_at_gamma_cm-1": 1758, "frequencies_at_zone_boundary_cm-1": {"Z": [-3, -3, 98, 98, 117, 143, 143, 180, 180, 188, 194, 194, 233, 273, 273, 348, 585, 601, 601, 1041, 1759], "X": [103, 131, 134, 136, 155, 176, 180, 180, 206, 236, 251, 275, 279, 313, 323, 480, 481, 601, 612, 1039, 1662], "R": [111, 129, 134, 138, 168, 173, 178, 179, 208, 212, 265, 272, 281, 323, 331, 475, 479, 601, 615, 1038, 1664], "M": [124, 125, 145, 145, 195, 198, 198, 224, 224, 243, 243, 260, 268, 268, 371, 371, 426, 609, 609, 1037, 1652], "A": [134, 144, 144, 150, 206, 206, 214, 218, 218, 229, 244, 244, 264, 264, 372, 372, 444, 609, 609, 1035, 1654]}, "dispersion_cm-1": {"(ζ, 0, 0)": {"ζ = 0": [0, 0, 0, 103, 103, 140, 141, 180, 180, 187, 194, 229, 261, 274, 303, 447, 482, 601, 608, 1042, 1706], "ζ = 1/24*": [-6, 14, 26, 104, 108, 140, 144, 177, 180, 191, 194, 231, 261, 275, 303, 448, 482, 601, 608, 1042, 1705], "ζ = 1/8*": [16, 41, 76, 108, 132, 143, 161, 173, 181, 193, 207, 245, 257, 283, 299, 452, 482, 601, 609, 1041, 1699], "ζ = 1/4*": [55, 78, 117, 138, 148, 153, 182, 188, 196, 196, 232, 250, 277, 292, 303, 464, 483, 601, 611, 1040, 1683], "ζ = 3/8*": [88, 111, 126, 147, 154, 172, 179, 183, 219, 226, 230, 269, 283, 304, 318, 475, 482, 601, 612, 1039, 1668], "ζ = 1/2": [103, 131, 134, 136, 155, 176, 180, 180, 206, 236, 251, 275, 279, 313, 323, 480, 481, 601, 612, 1039, 1662]}, "(ζ, ζ, 0)": {"ζ = 0": [0, 0, 0, 103, 103, 140, 141, 180, 180, 187, 194, 229, 261, 274, 303, 447, 482, 601, 608, 1042, 1706], "ζ = 1/24*": [-8, 22, 35, 108, 109, 143, 144, 175, 181, 194, 195, 233, 260, 276, 302, 448, 482, 601, 608, 1042, 1704], "ζ = 1/8*": [27, 63, 100, 132, 135, 158, 162, 172, 189, 200, 216, 254, 254, 295, 296, 452, 482, 602, 609, 1040, 1692], "ζ = 1/4*": [75, 109, 145, 160, 175, 179, 188, 200, 214, 220, 225, 254, 273, 281, 335, 447, 472, 605, 610, 1038, 1668], "ζ = 3/8*": [110, 136, 138, 156, 192, 196, 203, 213, 220, 234, 255, 258, 265, 266, 363, 404, 444, 608, 610, 1037, 1655], "ζ = 1/2": [124, 125, 145, 145, 195, 198, 198, 224, 224, 243, 243, 260, 268, 268, 371, 371, 426, 609, 609, 1037, 1652]}, "(0, 0, ζ)": {"ζ = 0": [0, 0, 0, 103, 103, 140, 140, 180, 180, 194, 194, 200, 274, 274, 292, 303, 589, 601, 601, 1042, 1758], "ζ = 1/8*": [-4, -4, 39, 102, 102, 140, 140, 180, 180, 194, 194, 200, 274, 274, 275, 319, 588, 601, 601, 1042, 1758], "ζ = 1/4*": [-6, -6, 75, 101, 101, 141, 141, 180, 180, 194, 194, 198, 253, 274, 274, 334, 587, 601, 601, 1041, 1759], "ζ = 3/8*": [-5, -5, 99, 99, 104, 143, 143, 180, 180, 193, 194, 194, 238, 273, 273, 345, 586, 601, 601, 1041, 1759], "ζ = 1/2": [-3, -3, 98, 98, 117, 143, 143, 180, 180, 188, 194, 194, 233, 273, 273, 348, 585, 601, 601, 1041, 1759]}}, "density_of_states": {"bin_width_cm-1": 100, "percent_of_modes": [4, 32, 30, 6, 8, 1, 10, 0, 0, 0, 5, 0, 0, 0, 0, 0, 4, 1], "percent_imaginary": "<0.1"}, "mean_frequency_cm-1": null, "zero_point_energy_meV_per_atom": null, "vibrational_entropy_J_per_K_mol_atoms": null, "isochoric_heat_capacity_J_per_K_mol_atoms": null}, "ground_state": {"method": "r²SCAN", "program": "our DFT code", "energy_above_hull_meV_per_atom": 44, "magnetic_order": "none"}, "notes_on_the_results": {"notes": ["The force constants are from frozen waves at 7 distinct wavevectors, on a superlattice that is at least 10 Å across. One more wave was calculated, where the interpolation was imaginary.", "It isn't settled whether any mode is imaginary. The lowest calculated mode is 3i cm⁻¹ at Z. That mode's stiffness is within the calculation's noise of zero. It has 42% of its kinetic energy on Sr, 35% on Ca and 23% on N, and moves the atoms mostly perpendicular to c. N moves furthest.", "The sums over the modes don't count as values, since they need every mode to be real, which is in doubt. With every imaginary mode taken as a real one of the same size, the sums over the zone give a mean frequency of 374 cm⁻¹, a zero-point energy of 69.5 meV per atom, and at 298 K an entropy of 21.9 and a heat capacity of 19.4 J/(K·mol of atoms). The lowest gap in the spectrum runs from 589 to 601 cm⁻¹.", "The dispersion's lines are in the reciprocal axes of the conventional cell, and run from Γ up to the wave that doubles the primitive cell. A point with * is interpolated, which is least sure for the lowest branches, and can make a real mode imaginary. At ζ = 0 the longitudinal modes have their shift for that direction. A mode with * that lies below the lowest calculated one may be the interpolation's own error. Here the interpolation may well make the lowest modes too soft.", "The remaining notes are on the crystal's structure and ground state.", "In r²SCAN, a gap as narrow as this crystal's is often half the real one, or less."]}, "run_times": {"this_property": ["Our DFT code, r²SCAN single point, 2 runs (7 atoms): 9 s (486 k-points) and 10 s (512 k-points) on 4 vCPUs (AMD EPYC).", "Our DFT code, r²SCAN single point, 42 runs: from 6 s (7 atoms, 512 k-points) to 33 s (28 atoms, 128 k-points) on 16 vCPUs (AMD EPYC), summing to 12 min.", "Our DFT code, r²SCAN DFPT permittivity and Born charges with their ground state (7 atoms, 384 k-points, 1,372-point k-mesh for the density and further k-points of its own for the field's response): 21 s on 16 vCPUs (AMD EPYC).", "phonopy, phonon spectrum and thermal properties from given force constants (7 atoms): 1 s on 4 vCPUs (AMD EPYC).", "phonopy, phonon density of states from given force constants (7 atoms): 1 s on 4 vCPUs (AMD EPYC).", "phonopy, phonon dispersion from given force constants (7 atoms): 2 s on 4 vCPUs (AMD EPYC).", "Together these used 3.3 vCPU-hours."]}}